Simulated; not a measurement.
{"formula": "Nd2Ti2O5S2", "space_group": "I4/mmm", "property": "electronic permittivity and Born charges", "method": {"name": "HSE06 perturbation theory, with the ions held, on the structure from r²SCAN", "program": "our DFT code", "known_error": "In our tests of HSE06 on 19 crystals without moments, the electronic permittivity was typically 2% from the measured one, and at worst 35% too low, but no tested crystal had 4f in the core."}, "notes": ["The indices and the reflectance, at normal incidence, hold well below the gap and above the vibrations, and the polarisability is by Clausius and Mossotti's relation. A single permittivity is a mean over directions, and the single index and the reflectance follow from the mean electronic permittivity. The principal indices are listed lowest first, and the birefringence is their spread.", "Tensors have x along a and y in the plane of a and b, and a Born tensor is that of the atom at its site's listed position, with a row for each direction of the field. An element's sites are numbered in the structure's order.", "The structure's stability wasn't tested in HSE06.", "The remaining notes are on the crystal's structure and ground state.", "Nd is calculated as trivalent, with its 4f electrons held in the core, so their moment and levels are left out. Its PAW file is pslibrary's, regenerated with an added f projector that was set by agreement with VASP.", "The gap in r²SCAN is typically 20 to 30% too narrow, by our tests."], "caution": "Some of these results are doubtful; see the notes after them.", "values": {"electronic_permittivity": 5.65, "refractive_index": 2.38, "principal_refractive_indices": [2.376, 2.376, 2.376], "birefringence": 0.001, "reflectance_below_the_gap": 0.166, "electronic_polarisability_Å3_per_formula_unit": 25.0, "electronic_permittivity_tensor": [[5.65, 0, 0], [0, 5.65, 0], [0, 0, 5.64]], "born_charges_e": [{"site": "Nd", "mean": 3.78, "tensor": [[3.99, 0, 0], [0, 3.99, 0], [0, 0, 3.37]]}, {"site": "Ti", "mean": 6.51, "tensor": [[6.17, 0, 0], [0, 6.17, 0], [0, 0, 7.19]]}, {"site": "O1", "mean": -3.34, "tensor": [[-0.84, 0, 0], [0, -0.84, 0], [0, 0, -8.35]]}, {"site": "O2", "mean": -3.09, "tensor": [[-2.01, 0, 0], [0, -5.21, 0], [0, 0, -2.06]]}, {"site": "S", "mean": -2.44, "tensor": [[-2.53, 0, 0], [0, -2.53, 0], [0, 0, -2.28]]}]}, "structure": {"cell": {"a": 3.847, "c": 23.306}, "sites": [["Nd", "4e", 0, 0, 0.3349], ["Ti", "4e", 0, 0, 0.0769], ["O", "2a", 0, 0, 0], ["O", "8g", 0, 0.5, 0.0958], ["S", "4e", 0, 0, 0.2032]], "relaxed_in": "r²SCAN", "starting_structure": "a measured one from the Crystallography Open Database"}, "ground_state": {"method": "r²SCAN", "program": "our DFT code", "energy_above_hull_meV_per_atom": 0, "magnetic_order_without_4f_moments": "none"}, "notes_on_the_results": {"notes": ["Where the gap without exact exchange is narrow or closed, as it is here, HSE06's electronic permittivity can be far off."]}, "run_times": {"this_property": ["Our DFT code, HSE06 single point (11 atoms, 49 k-points): 45 s on 16 vCPUs (AMD EPYC).", "Our DFT code, HSE06 DFPT permittivity and Born charges with their ground state (11 atoms, 49 k-points): 9.5 min on 16 vCPUs (AMD EPYC).", "Together these used 2.7 vCPU-hours."]}}